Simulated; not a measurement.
{"material": "amorphous Hf₃₇La₃₁Al₂₅Zr₇ oxynitride with 22% N", "nominal_atomic_percent": {"Al": 9.81, "Hf": 14.51, "La": 12.16, "N": 13.37, "O": 47.41, "Zr": 2.75}, "how_its_cells_were_made": "The learned potential PET-MAD-S 1.6 cooled 6 melts of about 99 atoms (starting temperature 4300 to 4500 K) at 94 to 99 K/ps, with its pressure corrected to DFT's, to 45% of their starting temperature, and then to 300 K in a few ps. VASP, in r²SCAN+rVV10 without spin, then relaxed each glass's atoms and volume at 0 K. Springs kept the hot anions from pairing. So fast a quench leaves more disorder than a real glass has, and the composition may really crystallise or unmix.", "cells": 6, "density": {"method": "The volume that VASP's r²SCAN+rVV10 gave after the learned potential's quench.", "known_error": "It was 4% from the measured density (root mean square) in 45 oxide glasses and dense films.", "g_per_cm3": 6.86}, "thermal_conductivity": {"method": "Calculated by the harmonic theory of Allen and Feldman, in r²SCAN+rVV10 without spin, by our plane-wave PAW DFT code. That relaxed each cell's atoms again at its volume, to 0.003 eV/Å, and found its force constants by perturbation theory, at 500 eV and Γ. They were interpolated to 4×4×4 wavevectors, with the long-ranged forces of the Born charges. A mode's diffusivity sums its couplings to the others by the heat flux, and we gave that sum's delta function a Gaussian's standard deviation of 1.1 meV, which is four spacings of the lower half of the modes. The modes have Bose–Einstein statistics, and the structure is frozen at every temperature. Anharmonicity, the long free paths of sound waves, any electrons' heat and a film's interfaces are left out.", "known_error": "It usually reads low, and it failed its check on films. For about 55 bulk oxide glasses at room temperature, it gave a median 0.8 of the measured value, and 0.65 to 1.1 for eight in ten. About a quarter of those were measured as diffusivities, which we multiplied by our own heat capacities. For 19 oxide and nitride films the median was 0.8 too, but that range was 0.5 to 1.6, and it predicted the changes between one laboratory's films no better than assuming none. In–Zn and In–Ga–Zn oxides read 0.45 to 0.75, and no oxide of Hf or Zr could be checked. Other temperatures are nearly unchecked, and the cold values can be much lower still, as Si₃N₄'s was at 100 K.", "numerical_tests": "In tests on three to fourteen oxide cells each, other k-points, a higher cutoff or HSE06 moved the value at 300 K by under 2%. Twice the atoms moved Al₂O₃'s by 2%, and SiO₂'s by −1 ± 8%. VASP's force constants, with our own sum, agreed within 3% in two cells.", "cautions": ["Some of these results are doubtful; see the notes after them."], "at_300_k_w_per_m_k": 0.737, "its_standard_error_over_the_cells": 0.01, "by_cell_at_300_k_w_per_m_k": {"1": 0.761, "2": 0.683, "3": 0.745, "4": 0.736, "5": 0.721, "6": 0.773}, "thermal_diffusivity_at_300_k_mm2_per_s": 0.326, "by_temperature_w_per_m_k": {"100 K": 0.379, "150 K": 0.512, "200 K": 0.612, "250 K": 0.685, "300 K": 0.737, "400 K": 0.802, "500 K": 0.838, "600 K": 0.86}, "notes_on_the_results": {"cautions": ["In cell 3, the Bragg reflections are near or over our limit for a glass, so there may be some crystalline order.", "In cells 1 and 6, some interpolated modes away from Γ are imaginary, and are left out."]}}, "minimum_thermal_conductivity": {"method": "Cahill and Pohl's formula, for comparison, with the speeds of sound from Voigt's averages of VASP's r²SCAN+rVV10 elastic constants. For those a learned potential proposed how the ions follow a strain.", "known_error": "For about 75 oxides and nitrides, the value at 300 K was a median 1.0 times the measured one, and 0.7 to 1.6 for eight in ten. Such cells' Young's moduli average about a fifth under the measured ones, so the speeds are probably a tenth low.", "longitudinal_and_transverse_speeds_km_per_s": [4.91, 2.51], "at_300_k_w_per_m_k": 0.86, "at_high_temperature_w_per_m_k": 0.96}, "thermodynamics": {"method": "Our harmonic sums over the same r²SCAN+rVV10 modes of our DFT code, at constant volume.", "known_error": "They weren't checked against measurements. They leave out anharmonicity, expansion, the glass transition and the configurational entropy.", "heat_capacity_j_per_g_k": {"100 K": 0.144, "150 K": 0.21, "200 K": 0.262, "250 K": 0.301, "300 K": 0.33, "400 K": 0.367, "500 K": 0.388, "600 K": 0.401}, "vibrational_entropy_at_300_k_j_per_k_and_mole_of_atoms": 20.9, "zero_point_energy_mev_per_atom": 67.2}, "vibrations": {"method": "Our sums over the same harmonic r²SCAN+rVV10 modes and Allen–Feldman diffusivities of our DFT code, with the cells pooled. A participation ratio is 1 where all atoms share a mode's energy equally.", "known_error": "They weren't checked against measurements. In four cells of various glasses, VASP's wavenumbers agreed within about 5 cm⁻¹ (root mean square). So small a cell describes the lowest band poorly, and overstates a localised mode's participation ratio.", "columns": ["per cent of the modes", "their mean diffusivity in mm²/s", "per cent of the conductivity at 300 K", "their mean participation ratio at Γ", "per cent of the infrared intensity at Γ, by the Born charges of every cell"], "by_wavenumber_per_cm": {"0 to 50": [2.2, 0.776, 6.9, 0.16, 0.3], "50 to 100": [9.0, 0.471, 17.0, 0.22, 1.3], "100 to 150": [10.7, 0.369, 15.5, 0.26, 2.8], "150 to 200": [8.8, 0.301, 10.1, 0.33, 4.6], "200 to 250": [7.7, 0.258, 7.3, 0.37, 7.0], "250 to 300": [7.4, 0.274, 7.1, 0.37, 8.4], "300 to 350": [7.3, 0.285, 6.9, 0.35, 10.7], "350 to 400": [6.7, 0.29, 6.0, 0.33, 9.9], "400 to 450": [6.4, 0.289, 5.3, 0.31, 10.0], "450 to 500": [5.9, 0.291, 4.6, 0.29, 8.2], "500 to 550": [5.6, 0.297, 4.1, 0.3, 8.7], "550 to 600": [4.9, 0.278, 3.0, 0.25, 7.8], "600 to 650": [4.0, 0.261, 2.1, 0.24, 5.3], "650 to 700": [3.9, 0.25, 1.8, 0.22, 4.8], "700 to 750": [3.5, 0.226, 1.3, 0.18, 3.6], "750 to 800": [2.9, 0.172, 0.7, 0.13, 2.9], "800 to 850": [2.0, 0.138, 0.4, 0.08, 2.1], "850 to 900": [0.7, 0.036, 0.0, 0.04, 0.7], "900 to 950": [0.4, 0.033, 0.0, 0.03, 0.7]}}, "dielectric_response": {"method": "Perturbation theory in r²SCAN+rVV10 by our DFT code, on a shifted 2×2×2 mesh, with the ions' part from the harmonic modes at Γ. One soft mode can dominate that part in a cell, so these are medians over every cell.", "known_error": "These weren't themselves checked against measurements. In 356 oxide cells both constants were a median 2% above those of a method in VASP, whose static constant erred by about 25% against measured oxides. That one was 1.6 to 1.8 times too high for five of nine films with much La or Zr, and only 0.4 to 0.6 of the four highest measured constants, those of Nb₂O₅, SrTa₂O₆, LaLuO₃ and a bismuth borate.", "electronic_dielectric_constant": 4.55, "static_dielectric_constant": 20.8, "mean_born_charges_e": {"Al": 2.77, "Hf": 4.53, "La": 4.18, "N": -2.95, "O": -2.49, "Zr": 4.74}}, "run_times": ["r²SCAN+rVV10 relaxation, perturbation theory with a field and Allen–Feldman sums in our DFT code, 6 runs (97 to 102 atoms): 678 to 800 s each on 16 vCPUs (AMD EPYC)."]}